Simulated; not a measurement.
{"formula": "AlP", "space_group": "F-43m", "property": "the gap and the moments in a hybrid functional", "method": {"name": "a hybrid functional, starting from the crystal as relaxed in r²SCAN", "program": "dft", "settings": {"hybrid": "B3LYP"}, "run_in": "B3LYP", "as_run": ["The DFT code calculated the crystal as relaxed in r²SCAN, with no atom moved, in B3LYP, which has 20% exact exchange at every range, with parameters fitted to molecules."], "in_general": "Bands and any moments are made self-consistent in the hybrid from the ground state's magnetic order, with atoms held and without spin–orbit coupling. The less a crystal screens, the more exact exchange it needs. In our tests against 125 nonmagnetic solids' measured gaps, HSE06 was mostly nearer where PBE0 gave under 5 eV, which averaged 0.5 too wide. PBE0 was nearer above. Beyond 6.5 eV both fell short. The DFT code gives the levels and the moments, and our own scripts find the band edges among them."}, "notes": ["The DFT code calculated the crystal as relaxed in r²SCAN, with no atom moved, in B3LYP, which has 20% exact exchange at every range, with parameters fitted to molecules."], "structure": {"cell": {"a": 5.479}, "sites": [["Al", "4a", 0, 0, 0], ["P", "4c", 0.25, 0.25, 0.25]], "relaxed_in": "r²SCAN", "starting_structure": "a measured one from the Crystallography Open Database"}, "values": {"band_gap_by_B3LYP_in_eV": 2.96}, "notes_on_the_results": {"notes": ["Band gap (B3LYP): 2.96 eV, indirect, from Γ to X. The least direct gap is 4.59 eV, at Γ. r²SCAN's own gap is 1.93 eV, and its least direct gap is 3.90 eV."]}, "run_times": {"this_calculation": ["B3LYP single point with band energies (2 atoms, 6×6×6 k-mesh, bands at 2 k-points): 19 s on 16 vCPUs (Intel Xeon)."]}}